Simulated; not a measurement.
{"formula": "Mg3ZnO4", "space_group": "P4/mmm", "property": "point defect", "of": {"defect": "Li on Mg's site", "site": ["Mg", "2h", 0.5, 0.5, 0.2505]}, "method": {"name": "r²SCAN supercell at one k-point, searched from several starting structures in PBEsol, relaxed in VASP, given its energies by single points in our DFT code, corrected for its size, and set against HSE06's band edges", "program": "VASP 6.6.1 for the supercells' structures, with our DFT code for their energies, our DFT code for the band edges and the permittivity, and pydefect 0.10.1 for the correction", "known_error": "Twenty-four acceptors' levels were 0.26 eV from measured ones on average, and mostly too deep, and localised holes were up to 0.8 eV too deep; formation energies were 0.5 eV off for Schottky and Frenkel pairs, nearly all in halides, and a like calculation of neutral oxygen vacancies was 0.8 eV off. All those tests but the oxygen vacancies' had VASP's energies for the supercells, and not our DFT code's. The cells weren't relaxed again in our DFT code, which would usually change the energies only slightly."}, "notes": ["Charges from +1 to −1 were calculated, in a supercell of 96 atoms whose images lie 10.3 Å apart. There, at one mean-value k-point, away from Γ, VASP relaxed eleven defect structures with PBEsol, and then, with r²SCAN, the best at each charge that the defect held. A relaxation stops, often at its first step in the second functional, once it is predicted to gain under 4 meV more in the first or 8 meV in the second, and that gain is counted. One that runs out of steps may have up to 50 meV left. The size correction (after Kumagai and Oba) uses a static permittivity of 11.9 to 12.4 by axis. Of two sites it is on the one that is lowest at a charge of −1, by 0.03 eV in PBEsol. Its other charges were started only there, and on another site its levels may differ.", "The remaining notes are on the crystal's structure and ground state.", "The gap in r²SCAN is typically 20 to 30% too narrow, by our tests."], "caution": "Some of these results are doubtful; see the notes after them.", "structure": {"cell": {"a": 2.987, "c": 8.439}, "sites": [["Mg", "1a", 0, 0, 0], ["Mg", "2h", 0.5, 0.5, 0.2505], ["Zn", "1b", 0, 0, 0.5], ["O", "1c", 0.5, 0.5, 0], ["O", "1d", 0.5, 0.5, 0.5], ["O", "2g", 0, 0, 0.2476]], "relaxed_in": "r²SCAN", "starting_structure": "a calculated one from the Alexandria database"}, "values": {"host_band_gap_eV": 4.52, "stable_charges": [0, -1], "further_charges_may_be_stable": true, "transition_levels": [{"charges": "0/-1", "above_valence_band_eV": 0.49, "below_conduction_band_eV": 4.04, "kind": "hole localised at the defect"}], "formation_energy_with_fermi_level_at_valence_band_top_eV": {"0": 1.18, "-1": 1.67}, "formation_energy_with_fermi_level_in_mid_gap_eV": -0.59, "growth_for_these_energies": {"favours_the_defect": "most", "chemical_potentials_from_elements_at_0_K_eV": {"Li": -2.47, "Mg": -4.85}, "in_equilibrium_with": ["the phases into which the crystal would decompose, in its place", "O₂ gas at 1000 K and 1 bar", "solid MgO from the Materials Project", "solid ZnO from the Materials Project", "solid Li₁₀Zn₄O₉ from the Materials Project"]}, "unpaired_electrons": {"0": 1, "-1": 0}}, "ground_state": {"method": "r²SCAN", "program": "our DFT code", "energy_above_hull_meV_per_atom": 24, "magnetic_order": "none"}, "notes_on_the_results": {"notes": ["Aligned by the mean electrostatic potential, HSE06's valence-band top lies 1.00 eV below r²SCAN's, and its conduction-band bottom 0.18 eV above r²SCAN's, whose gap is 3.35 eV with the supercell's settings. Unless it is said below, a deep level stays put while those edges move, so its depth changes by that edge's shift.", "The formation energies and levels are from single points in our DFT code with r²SCAN, at the same k-point, on the structures that VASP relaxed: the perfect cell's and the defect's at charges of +1 and −1, and also as the trapped hole distorts it. The elements' energies are our DFT code's too, as the chemical potentials are. The structures, the spins, the orbitals that decide which states count and the relaxation that follows a capture are VASP's. So are r²SCAN's own gap and band edges above, and the energy by which the perfect crystal traps a carrier, which therefore compares only roughly with the energies here.", "At the level (0/−1) the hole is localised on and around one Zn (one with 6 O neighbours). Its energy is taken from the orbital that it empties, in the distorted cell with that orbital filled, since r²SCAN would spread it out, and moves with the valence-band top from r²SCAN to HSE06. In our tests holes that spread this far over their neighbours came out 0.2 to 0.3 eV too deep in a cell of the usual size. It isn't known whether the defect can turn positive, since no starting structure put a second hole into the first one's distortion.", "At a charge of −1, it has 6 O at 2.15 to 2.19 Å, where Mg had 6 O at 2.11 Å. At a charge of 0 the defect has the localised hole. 28% of its orbital is on one Zn, with 51% in all on four O nearby. The Zn's 6 bonds to O, of 2.08 to 2.18 Å, change by between −0.13 and +0.02 Å.", "These energies put the crystal 24 meV per atom above its competing phases of other formulas, which is within the functional's error, so it is taken as level with them, which narrows the chemical potentials' range or fixes them.", "The following capture's numbers are only for information, and aren't settled, since the carrier is loosely trapped, and in GaN such a one's emission came out 0.8 eV too low. At a charge of 0 the defect can capture an electron from the conduction-band bottom, which frees 4.04 eV. The atoms then move, by 1.2 amu^½ Å in mass-weighted distance, and give 0.83 eV to phonons, so the emission peaks at 3.20 eV. Of that relaxation, 0.40 eV is the correction for the cell's size, mostly for the ions' polarisation beyond it. The motion and its forces are only those within the cell. By the forces that set off that motion, the phonons' mean energy is 67 meV, and so the Huang–Rhys factor is 12. That makes the band 0.56 eV wide at half its height in the cold, and 0.60 eV at 300 K. The two states' parabolas cross 3.1 eV up, which is the classical barrier to capture without light. Any error in HSE06's gap passes into these energies.", "By this method a hole also traps itself in the perfect crystal, by perhaps 0.16 eV, so no more than the rest of its depth binds it to the defect.", "With the Fermi level at the valence-band top, the formation energy is 2.76 eV at a charge of +1. By these runs that charge is never stable, and in a larger cell the defect may not keep it.", "O₂ is taken as no richer than at 1000 K and 1 bar, and all else is at 0 K. With the Fermi level less than 2.85 eV below the conduction-band bottom its energy is below zero, so it would form until it had pushed the Fermi level back.", "Only the nearest neighbours are listed, so longer bonds may be left out. HSE06 often makes so wide a gap too narrow, by a few tenths of an eV or, in the widest, by over 2 eV, so levels may lie further from one edge or both than is given, and one just inside the true gap may be missed. The edges' error also passes into the formation energies of charged states, and of those with a shallow or localised carrier.", "Another form of this crystal is 2 meV per atom lower, so this one may be unstable to a distortion that this supercell can't hold."]}, "run_times": {"this_property": ["Our DFT code, r²SCAN single point, 5 runs: from 5 s (8 atoms, 128 k-points) to 39 s (96 atoms, 1 k-point, charged cell) on 4 vCPUs, summing to 2.0 min.", "Our DFT code, HSE06 single point with band energies (8 atoms, 147 k-points, bands at 3 k-points): 23 s on 16 vCPUs (AMD EPYC).", "Our DFT code, r²SCAN single point with band energies, 2 runs (8 atoms, 288 k-points): 6 s (bands at 22 k-points) and 7 s (bands at 4 k-points) on 4 vCPUs.", "Our DFT code, r²SCAN DFPT Γ-point phonons, permittivity and Born charges with their ground state (8 atoms, 128 k-points, further k-points of its own for the field's response): 21 s on 4 vCPUs (AMD EPYC).", "pydefect, finite-size charge corrections, 17 runs: 2 to 3 s each on 4 vCPUs, summing to 37 s.", "Its runs, timed or not, include those on the perfect crystal, and any on an element, but not those behind its hull of competing phases."]}}